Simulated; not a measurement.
{"formula": "Mg5Pd2Sn4", "space_group": "Pbam", "property": "electric field gradients and quadrupole couplings", "method": {"name": "r²SCAN", "program": "our DFT code", "known_error": "In our tests on 74 crystals, 83 quadrupole couplings of various elements lay typically 10% from the measured ones, and within 25% four times in five, though small ones can be far off."}, "notes": ["The gradients are for atoms at rest. Vzz is the tensor's principal value of largest size. A coupling is the size of eQVzz/h, for the isotope's tabulated quadrupole moment Q (Stone, IAEA, INDC(NDS)-0833, 2021). A site's number counts its element's sites in the structure's order.", "Spin–orbit coupling is left out, which can move the gradients at and beside Sn. In our tests it moved some heavy elements' by next to nothing, and Bi's in Bi₂Se₃ by over half.", "The gradient at Pd is what is left of large parts that cancel. In our repeats of gradients over 0.3 × 10²¹ V/m² that passed our other checks, our DFT code's and VASP's sizes differed by over a quarter at 3 of 36 sites of Pd and 12 of 55 of Pt.", "The remaining notes are on the crystal's structure and ground state.", "r²SCAN puts grey tin, the reference for Sn, about 0.1 eV per atom too far below white tin, the metal (against the real difference in Mehl et al., arXiv:2010.07168). So a metal's formation energy can be about 0.1 eV too high for each Sn atom, as our fit to measured intermetallics also finds, with a wide scatter. That changes its energy above the hull only where elemental Sn is a competing phase."], "caution": "Some of these results are doubtful; see the notes after them.", "structure": {"cell": {"a": 7.78, "b": 17.149, "c": 3.393}, "sites": [["Mg", "2a", 0, 0, 0], ["Mg", "4g", 0.122, 0.4169, 0], ["Mg", "4g", 0.2253, 0.2208, 0], ["Pd", "4h", 0.0088, 0.3043, 0.5], ["Sn", "4h", 0.093, 0.8491, 0.5], ["Sn", "4h", 0.2039, 0.5659, 0.5]], "relaxed_in": "r²SCAN", "starting_structure": "a calculated one from the Alexandria database"}, "values": {"sites": {"Mg1": {"Vzz_1e21_V_per_m2": -0.23, "asymmetry": 0.79, "Vzz_axis": "at 37° to its shortest bond (to Sn)", "isotope": "25Mg", "quadrupole_coupling_size_MHz": 1.09, "highest_NQR_line_MHz": 0.298}, "Mg2": {"Vzz_1e21_V_per_m2": 0.67, "asymmetry": 0.92, "Vzz_axis": "at 83° to its shortest bond (to Pd)", "isotope": "25Mg", "quadrupole_coupling_size_MHz": 3.24, "highest_NQR_line_MHz": 0.869}, "Mg3": {"Vzz_1e21_V_per_m2": 1.63, "asymmetry": 0.65, "Vzz_axis": "at 81° to its shortest bond (to Pd)", "isotope": "25Mg", "quadrupole_coupling_size_MHz": 7.85, "highest_NQR_line_MHz": 2.2}, "Pd": {"Vzz_1e21_V_per_m2": -3.37, "asymmetry": 0.21, "isotope": "105Pd", "quadrupole_coupling_size_MHz": 53.8, "highest_NQR_line_MHz": 16.0}, "Sn1": {"Vzz_1e21_V_per_m2": -13.9, "asymmetry": 0.32}, "Sn2": {"Vzz_1e21_V_per_m2": -13.1, "asymmetry": 0.58}}}, "ground_state": {"method": "r²SCAN", "program": "our DFT code", "energy_above_hull_meV_per_atom": 62, "magnetic_order": "none"}, "notes_on_the_results": {"notes": ["At Mg1, a coarser mesh of k-points changes the gradient by 13%.", "At Pd, Sn1 and Sn2, a coarser mesh of k-points may change the gradient by up to a quarter, or by 0.04 × 10²¹ V/m² where it is small.", "Where the asymmetry is near 1, Vzz's sign and axis say little."]}, "run_times": {"this_property": ["Our DFT code, r²SCAN single point with electric field gradients, 2 runs (22 atoms): 37 s (200 k-points) and 60 s (450 k-points) on 16 vCPUs (Intel Xeon)."]}}